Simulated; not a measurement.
{"formula": "CsBa2PuO5", "space_group": "Immm", "property": "magnetic ground state among collinear orders", "method": {"name": "r²SCAN", "program": "dft", "known_error": "On compounds of Ce, Yb and the actinides in our tests, it told rightly whether a magnet has a net moment or is an antiferromagnet in 29 of 41, and gave moments to 30 of 43 that have no magnetic order."}, "notes": ["The moments are spins alone, and a site's is that within a sphere whose radius is about 0.4 of its atom's shortest bond.", "A label such as O2 counts that element's sites, in the structure's order.", "The values with spin–orbit coupling rest on a further run, with no atom moved and the spins started along c. All the others leave it out. A small change in an actinide's spin doesn't show that the coupling matters little.", "A partly filled 5f shell has several states in r²SCAN, and a calculation can end in one that is up to 0.1 eV per atom above the lowest, with another gap and another ranking of the magnetic orders.", "The moments on plutonium are the spins alone, without the orbital moment, which opposes the spin and is usually as large or larger. The real moments on plutonium, and their order, may be quite different, or they may vanish.", "r²SCAN puts the filled 5f levels of plutonium too high and the empty ones too low, so the real gap may be much wider than r²SCAN's, as it was by 1.5 to 2 eV in our tests of three dioxides."], "caution": "Some of these results are doubtful; see the notes after them.", "values": {"magnetic_order": "ferromagnetic", "kind_of_order_is_decided_in_this_method": false, "net_moment_μB_per_formula_unit": 3.0, "magnetisation_T": 0.19, "site_moments_μB": {"Pu": 2.76, "O2": -0.05}, "with_spin_orbit": {"sizes_of_spin_moments_μB": {"Pu": 2.55}, "net_spin_moment_μB_per_formula_unit": 2.84}, "without_it_on_the_same_k_points": {"sizes_of_spin_moments_μB": {"Pu": 2.76}, "net_spin_moment_μB_per_formula_unit": 3.0}, "list_of_orders_from_another_structure_or_filling": [{"order": "spins opposed in none of the Pu–Pu pairs at 4.46 Å, all at 6.69 Å and half at 7.25 Å", "energy_meV_per_magnetic_atom": -88}, {"order": "spins opposed in all of the Pu–Pu pairs at 4.46 Å, all at 6.69 Å and half at 7.25 Å", "energy_meV_per_magnetic_atom": -30}, {"order": "spins opposed in all of the Pu–Pu pairs at 4.46 Å, none at 6.69 Å and half at 7.25 Å", "energy_meV_per_magnetic_atom": -24}, {"order": "spins opposed in none of the Pu–Pu pairs at 4.46 Å, none at 6.69 Å and all at 7.25 Å", "energy_meV_per_magnetic_atom": -0.2}, {"order": "parallel spins", "energy_meV_per_magnetic_atom": 0}]}, "structure": {"cell": {"a": 4.412, "b": 6.7, "c": 12.173}, "sites": [["Cs", "2a", 0, 0, 0], ["Ba", "4j", 0.5, 0, 0.2743], ["Pu", "2c", 0.5, 0.5, 0], ["O", "2d", 0.5, 0, 0.5], ["O", "8l", 0, 0.2108, 0.3694]], "relaxed_in": "r²SCAN", "starting_structure": "a calculated one from the Alexandria database"}, "ground_state": {"method": "r²SCAN", "program": "dft", "energy_above_hull_meV_per_atom": 0}, "notes_on_the_results": {"notes": ["A run with spin–orbit coupling can settle in several states, so it was started both afresh and from the saved density of a run without the coupling. The start from the density gives the values with the coupling, since it ended 90 meV per Pu atom below the fresh start, which had a gap of 0.84 eV. These starts can't rule out a still lower state. Each run that read the density was on the DFT code, and its time includes a repeat of the run that saved it.", "By their coarse meshes of k-points, the list's energies can be several meV off.", "The magnetic order is undecided, since the lowest states are too close to rank with confidence. One of them has opposed spins and no net moment, and the values are for another. The pairs that O bridges at over 140° are Pu–O–Pu at 4.41 Å (180°).", "No state is clearly lower than this one, of those found from six collinear starts. The list's distances and energies, per Pu, are from rougher runs with fewer k-points, on the structure to which parallel spins first relaxed. With the two compared states relaxed and with the full k-points, the best other state lies 0.1 meV per Pu lower. That is so slight that parallel spins are shown by convention. The list leaves out the state without moments, which lies at +1536.", "Parallel spins gain 101 meV per Pu by a distortion that changes the crystal's symmetry, to which an opposed order led, and the comparison allows for that. Much of that gain may come from another filling of the f orbitals, and not from the atoms' moves.", "A distortion to a lower symmetry strains the crystal by up to 0.3% and shifts atoms by up to 0.04 Å, which is averaged out in the structure that is given.", "The list is from before parallel spins gained 101 meV per Pu, so its differences hold much of that gain, and aren't couplings of the spins."]}}